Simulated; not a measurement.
{"formula": "TbH2Br", "space_group": "R-3m", "property": "orbital make-up of the electronic states", "method": {"name": "r²SCAN+rVV10, with Löwdin's projections of the states", "program": "our DFT code", "known_error": "In our tests on 61 crystals, our DFT code and VASP agreed within 0.05 eV on a centre and 1 point on a share nine times in ten, but another choice of orbitals often changes a share by 10 to 60% of itself, and typically moves a centre by 0.1 eV, or by 0.3 for an early metal's d and 0.7 for a metal's p."}, "notes": ["Our DFT code projects the states on free atoms' orbitals, made orthogonal by Löwdin's method, and our own script averages over energy, so counts and shares are approximate.", "A shell's centre is the mean energy of the middle 80% of its filled states, over all its element's atoms, and its marks are the means around their 10% and 90% points. Its count includes its share of the bonds, so a formally empty shell has one too.", "Energies are from the valence-band top, and states are counted down to −12 eV, or −17 for Tb 5d and Br 4p. A shell may have gaps between its marks, so its centre is a mean and needn't be a level. Weight in a distant band can pull a mark far out, and the centre too.", "The shares of the highest filled and the lowest empty state are means over any states that are degenerate with them. Those within 0.3 eV can differ, since a flatter band nearby can outweigh that state.", "The rest of the states lies in shells that aren't named, such as most elements' outer s, or in no orbital, as between the atoms. Most metals' empty p shells aren't projected on, so their neighbours' counts and shares take in part of that weight.", "The d shell of Tb is wide enough to take in part of the neighbours' states, so its weight in the filled states can be too high.", "These states are calculated without spin–orbit coupling, which would split Br 4p.", "The remaining notes are on the crystal's structure and ground state.", "Tb is calculated as trivalent, with its 4f electrons held in the core, so their moment and levels are left out. Its PAW file is pslibrary's, regenerated with an added f projector that was set by agreement with VASP.", "The gap in r²SCAN+rVV10 is typically 20 to 30% too narrow, by our tests."], "structure": {"cell": {"a": 3.755, "c": 30.834}, "sites": [["Tb", "6c", 0, 0, 0.1146], ["H", "6c", 0, 0, 0.1867], ["H", "6c", 0, 0, 0.4544], ["Br", "6c", 0, 0, 0.2816]], "relaxed_in": "r²SCAN+rVV10", "starting_structure": "a calculated one from the Materials Project"}, "values": {"filled_shells": {"Tb 5d": {"electrons_per_atom": 2.0, "centre_eV": -3.81, "lower_mark_eV": null, "upper_mark_eV": -2.5}, "H 1s": {"electrons_per_atom": 1.2, "centre_eV": -3.91, "lower_mark_eV": -6.1, "upper_mark_eV": -2.3}, "Br 4p": {"electrons_per_atom": 5.3, "centre_eV": -3.53, "lower_mark_eV": -4.9, "upper_mark_eV": -2.7}}, "shares_within_0.3_eV_of_the_valence_band_top_percent": {"H 1s": 82, "Tb 5d": 10, "Br 4p": 3, "the rest": 5}, "shares_within_0.3_eV_of_the_conduction_band_bottom_percent": {"Tb 5d": 84, "Br 4p": 11, "H 1s": 1, "the rest": 5}, "shares_of_the_highest_filled_state_percent": {"H 1s": 90, "Tb 5d": 3, "Br 4p": 1, "the rest": 6}, "shares_of_the_lowest_empty_state_percent": {"Tb 5d": 88, "Br 4p": 7, "the rest": 5}}, "ground_state": {"method": "r²SCAN+rVV10", "program": "our DFT code", "energy_above_hull_meV_per_atom": 0, "magnetic_order_without_4f_moments": "none"}, "notes_on_the_results": {"notes": ["Part of Tb 5d lies far down, among the s bands, which pull its lower mark down to −7.6 eV, so that isn't given as a value."]}, "run_times": {"this_property": ["Our DFT code, r²SCAN+rVV10 single point with density of states (8 atoms, 8×8×8 k-mesh, 17×17×17 k-mesh for the density of states): 13 s on 16 vCPUs (AMD EPYC)."]}}